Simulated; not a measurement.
{"formula": "PbN2Cl2", "space_group": "C2/m", "property": "Bader charges", "method": {"name": "r²SCAN+rVV10, with Bader's analysis of the density", "program": "our DFT code", "known_error": "In our tests on over 100 crystals, our DFT code's and VASP's mean charges of an element differed by 0.01 e in the median, and by about 0.3 e at most, in perchlorates, where our DFT code's match a calculation with all the electrons."}, "notes": ["A Bader charge is not an oxidation state: in a salt it's usually smaller, and in an alloy it also counts how the atoms share the space.", "Our own script averages the atoms' charges, and gives any maximum of the density on a bond between two like atoms of a non-metal or metalloid to those atoms.", "The values leave out spin–orbit coupling.", "The remaining notes are on the crystal's structure and ground state.", "Without spin–orbit coupling, the gap in r²SCAN+rVV10 of a halide of Tl or Pb is typically about 10% too narrow.", "With spin–orbit coupling a gap in r²SCAN+rVV10 is usually too narrow, so it needn't be nearer the real one than the gap without."], "structure": {"cell": {"a": 7.495, "b": 4.347, "c": 8.725, "beta": 99.26}, "sites": [["Pb", "2a", 0, 0, 0], ["N", "4i", 0.0468, 0, 0.458], ["Cl", "4i", 0.3658, 0, 0.1715]], "relaxed_in": "r²SCAN+rVV10", "starting_structure": "a calculated one from the Alexandria database"}, "values": {"mean_charges_e": {"Pb": 1.34, "N": -0.01, "Cl": -0.66}, "mean_basin_volumes_Å3": {"Pb": 24.4, "N": 19.0, "Cl": 33.6}}, "ground_state": {"method": "r²SCAN+rVV10", "program": "our DFT code", "energy_above_hull_meV_per_atom": 66, "magnetic_order": "none"}, "notes_on_the_results": {"notes": ["The basins leave out 8% of the cell, where the density is under 0.001 electrons per bohr³."]}, "run_times": {"this_property": ["Our DFT code, r²SCAN+rVV10 single point with Bader charges (5 atoms, 288 k-points): 17 s on 4 vCPUs (Intel Xeon)."]}}